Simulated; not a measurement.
{"formula": "ZrZnGe", "space_group": "Pnma", "property": "plasma frequency and Fermi velocity", "method": {"name": "r²SCAN", "program": "The DFT code and BoltzTraP2 26.3.1", "known_error": "In our tests on 28 metals, its plasma frequencies missed the measured ones by 13% in the median and were mostly too high, most of all in the magnets Fe and FeSn, at 1.7 and 2.6 times the measured."}, "notes": ["BoltzTraP2 interpolated the bands from 8352 irreducible k-points. The sums over the Fermi surface are at 300 K, without spin–orbit coupling. The plasma frequency is Drude's, unscreened. All electrons are taken to have one mean free path λ, which isn't calculated. Correlations that make electrons heavier are left out."], "values": {"plasma_frequency_eV": 2.18, "rms_fermi_velocity_1e5_m_per_s": 4.9, "resistivity_times_mean_free_path_1e-16_ohm_m2": 56.7, "lowest_plasma_frequency_eV": 2.02, "highest_plasma_frequency_eV": 2.28, "resistivity_times_mean_free_path_along_best_axis_1e-16_ohm_m2": 52.8, "resistivity_times_mean_free_path_along_worst_axis_1e-16_ohm_m2": 58.9}, "structure": {"cell": {"a": 6.593, "b": 3.934, "c": 7.904}, "sites": [["Zr", "4c", 0.0114, 0.25, 0.1741], ["Zn", "4c", 0.1756, 0.25, 0.5825], ["Ge", "4c", 0.2852, 0.25, 0.8891]], "relaxed_in": "r²SCAN", "starting_structure": "a calculated one from the Alexandria database"}, "ground_state": {"method": "r²SCAN", "program": "dft", "energy_above_hull_meV_per_atom": 24, "magnetic_order": "none"}, "notes_on_the_results": {"notes": ["The plasma frequency is 2.28 eV along a, 2.21 along c and 2.02 along b, with a root mean square of 2.18. On their own k-mesh, these sums have 0.13 states per eV and atom at the Fermi level.", "The resistivity times λ is 52.8 × 10⁻¹⁶ Ω m² along a, 58.9 along c and 58.9 along b, with a harmonic mean of 56.7.", "The remaining notes are on the crystal's structure and ground state.", "The crystal lies 24 meV per atom above another structure of this formula, one built by analogy with a form of HfCuGe, in space group I4/mmm."]}, "run_times": {"this_property": ["r²SCAN single point with band energies, 15 runs (12 atoms, 224 k-points): from 11 s (bands at 75 k-points) to 91 s (bands at 2,088 k-points) on 16 vCPUs, summing to 9.4 min.", "BoltzTraP2, band interpolation and Boltzmann transport, 5 runs (12 atoms, 4 bands): from 3 s (75 irreducible k-points) to 64 s (3,150 irreducible k-points) on 4 vCPUs (AMD EPYC), summing to 81 s.", "BoltzTraP2, band interpolation and Boltzmann transport (12 atoms, 4 bands, 8,352 irreducible k-points): 3.8 min on 32 vCPUs (Intel Xeon).", "Together these used 4.6 vCPU-hours."]}}